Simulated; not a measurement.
{"formula": "CuAlO2", "space_group": "R-3m", "property": "point defect", "of": {"defect": "O vacancy"}, "method": {"name": "DD-RSH-CAM supercell at one k-point, with the atoms held where r²SCAN left them after a search in PBEsol, and corrected for its size", "program": "VASP 6.6.1, with our DFT code for the band gap and the permittivities, and pydefect 0.10.1 for the correction", "known_error": "Seven anion vacancies' levels were 0.2 eV from measured ones on average."}, "notes": ["Charges from +2 to 0 were calculated, in a supercell of 80 atoms whose images lie 9.9 Å apart. There, at one mean-value k-point, away from Γ, VASP relaxed seven defect structures with PBEsol, and then, with r²SCAN, the best at each charge that the defect held. A relaxation stops, often at its first step in the second functional, once it is predicted to gain under 4 meV more in the first or 8 meV in the second, and that gain is counted. One that runs out of steps may have up to 50 meV left. The size correction (after Kumagai and Oba) uses a static permittivity of 6.7 to 10.2 by axis.", "The remaining notes are on the crystal's structure and ground state.", "r²SCAN puts Cu's and Ag's filled d levels too high, so such a compound's gap is typically 0.8 to 1.5 eV too narrow, and can close."], "caution": "Some of these results are doubtful; see the notes after them.", "values": {"host_band_gap_eV": 4.34, "stable_charges": [2, 1, 0], "further_charges_may_be_stable": true, "transition_levels": [{"charges": "+2/+1", "above_valence_band_eV": 0.85, "below_conduction_band_eV": 3.48}, {"charges": "+1/0", "above_valence_band_eV": 1.76, "below_conduction_band_eV": 2.58}]}, "structure": {"cell": {"a": 2.845, "c": 16.943}, "sites": [["Cu", "3a", 0, 0, 0], ["Al", "3b", 0, 0, 0.5], ["O", "6c", 0, 0, 0.1098]], "relaxed_in": "r²SCAN", "starting_structure": "a calculated one from the Materials Project"}, "ground_state": {"method": "r²SCAN", "program": "our DFT code", "energy_above_hull_meV_per_atom": 0, "magnetic_order": "none"}, "notes_on_the_results": {"notes": ["VASP then ran DD-RSH-CAM on three of the defect's structures and on the perfect cell, with the atoms held. Those are the states that were stable in r²SCAN or might become so, and the hybrid hasn't tested any other charge. The valence-band top is the perfect cell's highest level, moved by r²SCAN's step from its k-point to the true top, and the gap of 4.3 eV is DD-RSH-CAM's by our DFT code. DD-RSH-CAM's share of exact exchange falls from 100% at short range to 19% at long range, which is the inverse of the crystal's electronic permittivity, and is half way between at 0.3 Å. In our tests DD-RSH-CAM gives Cu₂O its measured gap, but makes those of CuCl, CuBr and CuI 0.5 to 0.8 eV too wide.", "As the Fermi level rises through the gap, the defect's charge goes from +2 to +1, then 0. (+2/+1) lies 0.85 eV above the valence-band top and 3.48 eV below the conduction-band bottom. (+1/0) lies 1.76 eV above the valence-band top and 2.58 eV below the conduction-band bottom. No negative state was found to be stable in the gap.", "Counting from the valence-band top, the study from r²SCAN's energies, in HSE06's gap of 3.5 eV, has (+2/+1) at 0.50 eV; (+1/0) at 1.10 eV. That puts (+2/+1) 2.98 eV and (+1/0) 2.38 eV below HSE06's conduction-band bottom.", "At a charge of +2, its nearest Cu (at first 1.86 Å away) moves by under 0.05 Å on average, and its 3 nearest Al (at first 1.90 Å away) move about 0.2 Å outwards. At a charge of +1, with one unpaired electron and 58% of the atoms' spin on seven Cu, its nearest Cu (at first 1.86 Å away) moves about 0.15 Å inwards, and its 3 nearest Al (at first 1.90 Å away) move about 0.1 Å outwards. At a charge of 0, its nearest Cu (at first 1.86 Å away) moves about 0.4 Å inwards, and its 3 nearest Al (at first 1.90 Å away) move by under 0.05 Å on average.", "No run was made at a negative charge, since the search stops where PBEsol shows no level of the defect's own for more electrons, so such a state isn't ruled out."]}, "run_times": {"this_property": ["Our DFT code, r²SCAN DFPT permittivity and Born charges with their ground state (4 atoms, 400 k-points, further k-points of its own for the field's response): 10 s on 4 vCPUs (Intel Xeon).", "Our DFT code, RPA@r²SCAN dielectric matrix at one q-point with its ground state (4 atoms, 16 k-points, 355 empty bands, 150 eV screening cutoff): 3 s on 4 vCPUs (AMD EPYC).", "Our DFT code, DD-RSH-CAM single point (4 atoms, 256 k-points): 6 s on 16 vCPUs (AMD EPYC).", "Our DFT code, DD-RSH-CAM's screened stand-in single point with band energies (4 atoms, 256 k-points, bands at 5 k-points): 29 s on 16 vCPUs (AMD EPYC).", "Our DFT code, r²SCAN single point (4 atoms, 256 k-points): 4 s on 4 vCPUs (Intel Xeon).", "Our DFT code, HSE06 single point with band energies (4 atoms, 256 k-points, bands at 5 k-points): 23 s on 16 vCPUs (AMD EPYC).", "Our DFT code, r²SCAN single point with band energies (4 atoms, 500 k-points, bands at 4 k-points): 5 s on 4 vCPUs (AMD EPYC).", "Our DFT code, r²SCAN DFPT Γ-point phonons, permittivity and Born charges with their ground state (4 atoms, 400 k-points, further k-points of its own for the field's response): 13 s on 4 vCPUs (AMD EPYC).", "pydefect, finite-size charge corrections, 8 runs: 2 s each on 4 vCPUs, summing to 16 s.", "Its runs, timed or not, include those on the perfect crystal, and the semilocal search for the defect's structures."]}}